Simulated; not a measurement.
{"formula": "Ca2Si", "space_group": "Pnma", "property": "lattice thermal conductivity", "of": {"temperature_K": 300}, "method": {"name": "the phonons' Boltzmann equation with three-phonon, four-phonon and isotope scattering, and wave-like tunnelling between branches, on forces from r²SCAN", "program": "The DFT code, phono3py 4.13 and FourPhonon 1.3, with our own scripts for the force constants", "known_error": "In our test of r²SCAN near 300 K on 44 crystals that are bonded in three dimensions, it lay typically 13% above single crystals' measured values and 50% above polycrystals', and one in ten was off by a factor of 2."}, "notes": ["The conductivity is a mean over directions, for the perfect lattice as it is at 0 K, whether or not that survives to this temperature.", "The force constants were fitted to the forces in 118 randomly displaced supercells, with Born charges found by perturbation theory with r²SCAN.", "The strongest bonds set the cubic forces' share, which says little of a loosely held atom.", "The carriers' medians are weighted by the heat that each mode carries, and that of the free path needn't be the product of the other two. These medians follow whichever modes still carry the heat, so more scattering can raise them.", "Branches are counted from the lowest at each wavevector.", "The phonons' mesh has 637 wavevectors, and a listed mode's share of the heat is that of all its equivalent wavevectors together. The modes nearest Γ also stand for the longer waves that the mesh misses, so their shares, and those of the lowest frequencies, depend on the mesh.", "Tunnelling between branches is in the conductivity, and is left out of the shares of the heat and of the medians.", "The grains' walls are taken to scatter every phonon. The values by axis within one grain have the bulk crystal's tunnelling.", "An element's sites are numbered in the order in which the structure lists them.", "Wavevectors q are in the reciprocal axes of the conventional cell."], "structure": {"cell": {"a": 7.619, "b": 4.815, "c": 9.007}, "sites": [["Ca", "4c", 0.0194, 0.25, 0.1776], ["Ca", "4c", 0.1537, 0.25, 0.5751], ["Si", "4c", 0.2534, 0.25, 0.8958]], "relaxed_in": "r²SCAN", "starting_structure": "a calculated one from the Materials Project"}, "values": {"conductivity_W_per_m_K": 2.4, "conductivity_by_axis_W_per_m_K": {"a": 2.2, "b": 2.5, "c": 2.5}, "isotopically_pure_conductivity_W_per_m_K": 2.5, "conductivity_in_100_nm_grains_W_per_m_K": 2.0, "conductivity_by_axis_within_one_100_nm_grain_W_per_m_K": {"a": 1.9, "b": 2.0, "c": 2.0}, "frequency_below_which_heat_is_carried_in_100_nm_grains_cm-1": {"50%": 76, "90%": 198}, "percent_of_heat_by_the_lowest_three_branches_in_100_nm_grains": 53, "lattice_thermal_diffusivity_mm2_per_s": 1.7, "isochoric_heat_capacity_MJ_per_m3_K": 1.41, "heat_carriers": {"median_free_path_nm": 13, "median_speed_km_per_s": 2.7, "median_lifetime_ps": 4.2, "percent_of_heat_capacity_that_carries_half_the_heat": 1.6}, "frequency_below_which_heat_is_carried_cm-1": {"50%": 64, "90%": 188}, "percent_of_heat_by_frequency_cm-1": {"0 to 25": 7, "25 to 50": 30, "50 to 75": 21, "75 to 100": 11, "100 to 125": 6, "125 to 150": 6, "150 to 175": 6, "175 to 200": 5, "200 to 225": 4, "over 225": 3}, "percent_of_heat_by_branch": {"1": 18, "2": 18, "3": 26, "4": 4, "5": 4, "6": 2, "7 to 36": 29}, "modes_that_carry_the_most_heat": [{"branch": 3, "at": "q = (0, 0, 1/7)", "equivalent_wavevectors": 2, "frequency_cm-1": 31, "speed_km_per_s": 5.7, "lifetime_ps": 34, "percent_of_heat": 3.4}, {"branch": 3, "at": "q = (0, 1/13, 0)", "equivalent_wavevectors": 2, "frequency_cm-1": 31, "speed_km_per_s": 5.7, "lifetime_ps": 32, "percent_of_heat": 3.2}, {"branch": 3, "at": "q = (1/7, 1/13, 1/7)", "equivalent_wavevectors": 8, "frequency_cm-1": 56, "speed_km_per_s": 5.4, "lifetime_ps": 7.2, "percent_of_heat": 2.2}, {"branch": 3, "at": "q = (0, 1/13, 1/7)", "equivalent_wavevectors": 4, "frequency_cm-1": 43, "speed_km_per_s": 5.6, "lifetime_ps": 11, "percent_of_heat": 1.9}, {"branch": 3, "at": "q = (1/7, 0, 1/7)", "equivalent_wavevectors": 4, "frequency_cm-1": 43, "speed_km_per_s": 5.1, "lifetime_ps": 11, "percent_of_heat": 1.8}, {"branch": 3, "at": "q = (1/7, 0, 0)", "equivalent_wavevectors": 2, "frequency_cm-1": 31, "speed_km_per_s": 4.8, "lifetime_ps": 18, "percent_of_heat": 1.5}, {"branch": 3, "at": "q = (1/7, 1/13, 0)", "equivalent_wavevectors": 4, "frequency_cm-1": 49, "speed_km_per_s": 5.8, "lifetime_ps": 7.3, "percent_of_heat": 1.5}, {"branch": 1, "at": "q = (0, 1/13, 1/7)", "equivalent_wavevectors": 4, "frequency_cm-1": 23, "speed_km_per_s": 3.0, "lifetime_ps": 27, "percent_of_heat": 1.4}], "heat_capacity_weighted_anharmonic_linewidth_percent_of_frequency": 2.2, "cubic_forces_at_classical_thermal_displacements_percent_of_harmonic": 18, "four_phonon_percent_of_heat_carrying_phonons_scattering": 7, "tunnelling_percent_of_conductivity": 12}, "ground_state": {"method": "r²SCAN", "program": "dft", "energy_above_hull_meV_per_atom": 0, "magnetic_order": "none"}, "notes_on_the_results": {"notes": ["The conductivity would be 7% higher without four-phonon scattering, and unchanged in the relaxation-time approximation.", "Our own correction for the longest sound waves, which phono3py's mesh samples poorly, gives 10% of the conductivity.", "Tunnelling isn't calculated again for the mean values without four-phonon scattering, with one isotope of each element and in grains, but is held at 0.28 W/(m K).", "By the fitted force constants, the lowest optical mode at Γ is 93 cm⁻¹, moving the atoms mostly along b, with 69% of its kinetic energy on Ca (49% on Ca1 and 20% on Ca2) and 31% on Si; and the lowest mode of the waves that double the cell, at q = (0, 0, 1/2), is 55 cm⁻¹, moving the atoms mostly along b, with 75% of its kinetic energy on Ca (44% on Ca1 and 31% on Ca2) and 25% on Si.", "A separate calculation of its harmonic spectrum, by frozen waves, found no imaginary mode at its own wavevectors.", "The remaining notes are on the crystal's structure and ground state.", "At its size, the gap in r²SCAN is typically 20 to 40% too narrow, by our tests, and can be under half the real one."]}, "run_times": {"this_property": ["Drawing of randomly displaced supercells: 2 s on 4 vCPUs (AMD EPYC).", "r²SCAN single point, 116 runs: from 6 s (36 atoms, 8 k-points) to 30 s (60 atoms, 2×2×2 k-mesh) on 16 vCPUs (AMD EPYC), summing to 30 min.", "r²SCAN single point, 6 runs (48 atoms, 4 k-points): 23 to 30 s each on 4 vCPUs (AMD EPYC), summing to 2.8 min.", "r²SCAN DFPT permittivity and Born charges with their ground state (12 atoms, 120 k-points, further k-points of its own for the field's response): 69 s on 16 vCPUs (AMD EPYC).", "phono3py and FourPhonon, phonon Boltzmann transport with three-phonon scattering and randomly sampled four-phonon processes, after a fit of force constants to given forces (12 atoms, 637 three-phonon q-points): 2.6 min on 16 vCPUs (AMD EPYC).", "Together these used 9.3 vCPU-hours."]}}